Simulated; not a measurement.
{"material": "amorphous SiO₂/largely crystalline HfO₂ with an oxide layer of 50% Ba and 50% Sr", "family": "dipole layers between amorphous silica and largely crystalline hafnia", "design": {"dopant": "Ba", "codopant": "Sr", "share": 50}, "added_cations_1e14_per_cm2": {"Ba": 3.63, "Sr": 3.63}, "method": "Learned potentials made this structure. NEP89 quenched the two films, and PET-MAD relaxed them, and then, with every mass set to 25 u, melted the middle of the stack at 5000 K, held it at 3200 K for 4.5 ps, cooled it to 1400 K in 9 ps and then to 100 K, and relaxed it. r²SCAN at 500 eV (PAW, Γ point, dipole correction) then relaxed it for up to 12 steps, towards 0.12 eV/Å. Atoms tagged 0 stayed where the potentials put them, and those tagged 2 moved as one body. The undoped stacks' and crystalline oxides' values were calculated beforehand in the DFT code, with the same PAW files. A threshold shift is the vacuum step of a blank, which is the same stack with a layer of HfO₂, less this stack's.", "check_against_measurements": "This method missed its check: for six elements, differences between mean shifts were 0.32 V off, where 0.25 was allowed and predicting no change gives 0.44. That supports a large change's direction, and not its size. The other quantities are unchecked. No measured shift was compared for Ba. Measured with Sr alone, in other stacks: the most negative of five caps of unknown dose (Kirsch et al., Applied Physics Letters, 2008), whose shifts were 0.25 to 0.6 V in size (Sivasubramani et al., VLSI Symposium 2007).", "limits": "There is no silicon channel, gate metal or fixed charge, and the layer was put at the interface by hand. The potentials have no explicit long-range electrostatics. PET-MAD's energies favour large dipoles more than r²SCAN's do, so it probably exaggerates differences between layers. The slab's free faces can set its gap. The melt's height is fixed by an assumed volume for each oxide, which the added thickness mostly repeats.", "note": "This is one small glass. Its step scatters from glass to glass by 0.6 to 1.2 V, depending on the layer, so only the mean of many is a prediction. A state's shares are as the DFT code divides it among the atoms, and another division would give other shares.", "zero_of_the_shifts": "The blank only adds HfO₂ to HfO₂, which should shift nothing, yet its vacuum step lies 0.26 ± 0.05 V from that of the stack with no layer, for an unknown cause. So the zero of these shifts is unsure by about that much, and those from the blank were mostly more negative than the measured ones.", "threshold_shift_of_all_cells_V": {"mean": -1.174, "standard_error": 0.09, "cells": 127, "mean_from_the_stack_with_no_layer": -0.912}, "r2SCAN": {"vacuum_step_hafnia_less_silica_eV": -0.225, "slab_gap_eV": 4.069, "highest_filled_state_shares": {"O": 0.95, "Si": 0.01, "Hf": 0.02, "Ba": 0.01, "Sr": 0.01}, "lowest_empty_state_shares": {"O": 0.66, "Si": 0.28, "Hf": 0.0, "Ba": 0.05, "Sr": 0.01}, "threshold_shift_V": -1.364, "largest_force_left_eV_per_angstrom": 0.11, "dopants": {"Ba": {"effective_coordination_number": 4.79, "oxygen_bond_angstrom": 2.676, "share_of_its_oxygens_on_Si": 0.68, "share_of_its_oxygens_on_Hf": 0.42}, "Sr": {"effective_coordination_number": 5.36, "oxygen_bond_angstrom": 2.552, "share_of_its_oxygens_on_Si": 0.41, "share_of_its_oxygens_on_Hf": 0.59}}, "Si_O_Si_bridges": 43, "oxygens_on_one_Si": 10, "O_O_bonds": 0}, "structure_from_the_learned_potentials": {"cell_angstrom": [10.5, 10.5, 29.0], "elements": "O Si O O Si O O O O O O O Si Si O O Si Si O O Si O O O O O O Si Si O Si Si O Si Si Si O Si O O O Si Si O O O O O Si Si O O Si Si O O O O O O Si O O O O Si O O O O Si O O O O Hf O O Hf O O O O O O O Hf O O O O O O Hf O O O O Hf O O O Hf Hf O O Hf Hf O O O O O O O O Hf O Hf O Hf Hf O Hf O Hf O Hf O Hf Hf O Hf O O Hf O Hf Hf O O Hf O Hf O O Ba Sr Sr O Sr Ba O O Ba Ba O O O Sr", "tags": "1110101000100111000001001001111110110001010111110001001000010100101100101222221122111122212121221122121111222111111212221222212121112121222112111111111111111111", "positions_angstrom": [[2.706, 2.006, 13.86], [10.017, 6.729, 15.238], [0.069, 1.236, 9.91], [10.174, 3.996, 5.034], [5.695, 3.778, 11.587], [6.128, 1.006, 5.512], [5.474, 1.37, 9.849], [4.032, 7.667, 8.135], [0.287, 7.834, 7.35], [8.171, 8.088, 7.699], [4.878, 3.917, 12.969], [9.475, 1.37, 5.425], [5.433, 10.312, 6.406], [3.344, 4.031, 9.366], [9.598, 9.21, 9.715], [8.577, 0.411, 11.57], [9.619, 8.668, 8.1], [2.504, 10.096, 6.668], [2.319, 4.42, 5.412], [2.261, 8.677, 5.866], [0.765, 8.012, 5.805], [7.035, 7.093, 9.767], [1.303, 0.606, 6.295], [10.314, 9.224, 5.194], [6.658, 5.075, 11.39], [5.412, 8.695, 6.088], [7.575, 3.194, 5.336], [2.164, 1.306, 12.529], [4.754, 0.355, 10.884], [4.72, 6.773, 10.94], [6.34, 6.684, 11.181], [7.218, 1.044, 12.329], [10.329, 3.903, 9.584], [4.936, 7.294, 6.831], [3.114, 6.632, 10.966], [0.798, 2.68, 10.161], [6.409, 2.52, 7.638], [6.594, 1.3, 8.699], [6.242, 6.45, 7.278], [2.245, 2.816, 9.441], [8.523, 5.543, 8.258], [9.229, 0.338, 10.057], [10.264, 0.127, 6.079], [8.086, 1.074, 9.188], [1.195, 2.582, 11.786], [3.382, 0.95, 11.48], [2.489, 6.648, 12.413], [6.878, 7.46, 12.442], [9.132, 2.937, 5.742], [0.816, 5.0, 5.666], [6.099, 10.469, 7.889], [2.415, 7.912, 10.153], [6.217, 2.586, 6.013], [9.75, 4.507, 8.132], [7.522, 1.077, 13.897], [9.269, 3.171, 7.346], [0.504, 5.069, 7.264], [4.152, 6.164, 5.954], [0.719, 6.55, 5.102], [4.455, 9.494, 10.08], [3.755, 4.588, 6.185], [2.667, 5.317, 10.093], [2.544, 9.824, 8.26], [3.454, 4.271, 7.749], [0.351, 6.051, 14.046], [7.463, 6.754, 8.271], [6.808, 2.544, 11.766], [5.86, 0.138, 12.067], [3.888, 0.28, 6.265], [4.923, 3.544, 5.686], [3.373, 8.749, 9.148], [9.679, 10.195, 7.542], [10.3, 3.872, 16.155], [2.739, 2.435, 21.946], [0.013, 2.426, 22.141], [4.143, 7.676, 22.436], [2.771, 0.678, 23.897], [8.023, 0.678, 23.898], [8.474, 4.336, 16.906], [6.817, 0.95, 19.566], [0.007, 5.923, 22.145], [8.017, 4.177, 23.912], [1.657, 3.131, 18.355], [7.255, 3.966, 18.72], [9.286, 0.669, 20.272], [3.453, 6.269, 18.058], [9.39, 4.173, 22.436], [2.767, 4.175, 23.907], [0.332, 0.672, 23.956], [0.526, 0.603, 16.342], [2.73, 5.921, 21.949], [6.083, 6.276, 19.179], [7.98, 5.921, 21.951], [7.853, 5.738, 19.802], [7.989, 2.437, 21.951], [0.013, 9.421, 22.137], [3.756, 9.405, 18.13], [3.892, 7.743, 20.274], [1.48, 2.426, 23.529], [8.019, 7.674, 23.902], [8.933, 7.674, 20.169], [5.578, 7.681, 23.966], [4.99, 7.639, 18.195], [10.48, 0.576, 18.18], [6.34, 9.076, 18.803], [9.116, 4.173, 20.403], [4.143, 4.177, 22.436], [6.731, 2.429, 23.533], [5.259, 9.426, 22.144], [1.068, 9.123, 18.181], [1.478, 0.734, 19.584], [1.317, 7.718, 20.184], [9.739, 8.313, 14.919], [3.634, 4.229, 20.236], [2.972, 4.418, 15.95], [0.328, 7.674, 23.961], [1.409, 4.63, 17.074], [5.583, 0.677, 23.959], [9.395, 7.672, 22.433], [5.576, 4.177, 23.965], [7.954, 9.615, 19.805], [4.148, 0.679, 22.432], [2.767, 7.674, 23.904], [6.727, 5.926, 23.536], [5.264, 2.43, 22.143], [8.202, 2.454, 19.73], [5.256, 5.929, 22.15], [2.487, 9.413, 19.778], [2.737, 9.425, 21.948], [2.65, 6.078, 19.886], [10.482, 7.417, 18.625], [9.171, 2.202, 18.012], [1.479, 9.422, 23.528], [9.04, 9.534, 18.119], [7.989, 9.424, 21.949], [2.848, 2.339, 19.704], [0.325, 4.173, 23.962], [9.4, 0.674, 22.431], [6.729, 9.426, 23.53], [3.933, 0.537, 20.296], [4.249, 2.167, 18.277], [1.475, 5.921, 23.533], [8.899, 6.007, 18.15], [5.215, 0.418, 18.378], [1.204, 0.056, 12.869], [0.96, 5.638, 18.897], [0.226, 8.125, 12.329], [5.271, 2.093, 14.806], [7.497, 9.232, 16.0], [5.684, 7.551, 16.381], [2.371, 4.526, 13.588], [1.95, 9.164, 15.783], [8.596, 5.952, 15.565], [0.511, 6.727, 16.619], [6.246, 5.956, 14.373], [10.082, 1.796, 14.414], [6.82, 3.844, 15.968], [5.814, 0.439, 16.542], [4.695, 3.75, 10.248], [4.993, 4.346, 17.722]]}, "structure_after_r2SCAN": {"cell_angstrom": [10.5, 10.5, 29.0], "elements": "O Si O O Si O O O O O O O Si Si O O Si Si O O Si O O O O O O Si Si O Si Si O Si Si Si O Si O O O Si Si O O O O O Si Si O O Si Si O O O O O O Si O O O O Si O O O O Si O O O O Hf O O Hf O O O O O O O Hf O O O O O O Hf O O O O Hf O O O Hf Hf O O Hf Hf O O O O O O O O Hf O Hf O Hf Hf O Hf O Hf O Hf O Hf Hf O Hf O O Hf O Hf Hf O O Hf O Hf O O Ba Sr Sr O Sr Ba O O Ba Ba O O O Sr", "tags": "1110101000100111000001001001111110110001010111110001001000010100101100101222221122111122212121221122121111222111111212221222212121112121222112111111111111111111", "positions_angstrom": [[2.58, 1.967, 13.816], [9.661, 6.78, 14.949], [0.041, 1.224, 9.871], [10.174, 3.996, 5.034], [5.603, 3.784, 11.527], [6.128, 1.006, 5.512], [5.458, 1.338, 9.836], [4.032, 7.667, 8.135], [0.287, 7.834, 7.35], [8.171, 8.088, 7.699], [4.662, 3.934, 12.811], [9.475, 1.37, 5.425], [5.433, 10.312, 6.406], [3.304, 4.016, 9.351], [9.566, 9.217, 9.708], [8.5, 0.447, 11.543], [9.619, 8.668, 8.1], [2.504, 10.096, 6.668], [2.319, 4.42, 5.412], [2.261, 8.677, 5.866], [0.765, 8.012, 5.805], [7.041, 7.095, 9.763], [1.303, 0.606, 6.295], [10.314, 9.224, 5.194], [6.586, 5.071, 11.36], [5.412, 8.695, 6.088], [7.575, 3.194, 5.336], [2.072, 1.267, 12.48], [4.69, 0.345, 10.86], [4.681, 6.759, 10.839], [6.292, 6.682, 11.148], [7.118, 1.032, 12.314], [10.304, 3.911, 9.586], [4.936, 7.294, 6.831], [3.078, 6.626, 10.957], [0.766, 2.664, 10.121], [6.409, 2.52, 7.638], [6.594, 1.3, 8.699], [6.242, 6.45, 7.278], [2.204, 2.801, 9.387], [8.523, 5.543, 8.258], [9.197, 0.346, 10.053], [10.264, 0.127, 6.079], [8.091, 1.095, 9.154], [1.132, 2.574, 11.736], [3.318, 0.954, 11.438], [2.512, 6.72, 12.426], [6.77, 7.494, 12.402], [9.132, 2.937, 5.742], [0.816, 5.0, 5.666], [6.099, 10.469, 7.889], [2.358, 7.856, 10.088], [6.217, 2.586, 6.013], [9.75, 4.507, 8.132], [7.404, 1.029, 13.88], [9.269, 3.171, 7.346], [0.504, 5.069, 7.264], [4.152, 6.164, 5.954], [0.719, 6.55, 5.102], [4.404, 9.467, 10.088], [3.755, 4.588, 6.185], [2.616, 5.255, 10.164], [2.544, 9.824, 8.26], [3.454, 4.271, 7.749], [0.054, 6.063, 13.808], [7.463, 6.754, 8.271], [6.702, 2.544, 11.783], [5.781, 0.111, 12.047], [3.888, 0.28, 6.265], [4.923, 3.544, 5.686], [3.34, 8.726, 9.142], [9.679, 10.195, 7.542], [9.967, 4.024, 15.921], [2.234, 2.554, 21.659], [-0.492, 2.546, 21.854], [3.638, 7.795, 22.149], [2.266, 0.797, 23.61], [7.518, 0.797, 23.611], [8.112, 4.435, 16.664], [6.379, 1.069, 19.266], [-0.498, 6.042, 21.858], [7.512, 4.296, 23.625], [1.34, 3.356, 18.057], [6.819, 4.078, 18.442], [8.831, 0.775, 19.973], [2.953, 6.375, 17.761], [8.885, 4.292, 22.15], [2.262, 4.294, 23.62], [-0.173, 0.791, 23.669], [0.075, 0.705, 16.076], [2.226, 6.04, 21.662], [5.594, 6.353, 18.9], [7.475, 6.04, 21.664], [7.376, 5.851, 19.519], [7.485, 2.556, 21.664], [-0.491, 9.54, 21.85], [3.271, 9.507, 17.83], [3.395, 7.854, 19.982], [0.976, 2.545, 23.242], [7.515, 7.793, 23.615], [8.459, 7.787, 19.887], [5.074, 7.8, 23.679], [4.521, 7.747, 17.941], [9.995, 0.657, 17.905], [5.782, 9.165, 18.721], [8.652, 4.298, 20.117], [3.638, 4.296, 22.149], [6.227, 2.548, 23.246], [4.755, 9.545, 21.858], [0.565, 9.249, 17.924], [1.035, 0.89, 19.236], [0.838, 7.837, 19.908], [9.439, 8.356, 14.568], [3.198, 4.354, 19.967], [2.654, 4.576, 15.665], [-0.176, 7.794, 23.674], [1.083, 4.846, 16.787], [5.078, 0.796, 23.672], [8.89, 7.791, 22.146], [5.071, 4.296, 23.678], [7.474, 9.725, 19.528], [3.644, 0.798, 22.146], [2.263, 7.793, 23.617], [6.222, 6.045, 23.25], [4.759, 2.549, 21.856], [7.756, 2.57, 19.443], [4.751, 6.048, 21.863], [2.009, 9.535, 19.494], [2.232, 9.544, 21.661], [2.163, 6.187, 19.612], [10.006, 7.526, 18.363], [8.753, 2.353, 17.726], [0.975, 9.541, 23.242], [8.522, 9.64, 17.811], [7.484, 9.544, 21.662], [2.425, 2.466, 19.41], [-0.179, 4.292, 23.676], [8.895, 0.792, 22.144], [6.225, 9.545, 23.244], [3.461, 0.635, 20.01], [3.847, 2.261, 18.004], [0.971, 6.04, 23.246], [8.42, 6.14, 17.862], [4.772, 0.494, 18.126], [1.1, 0.024, 12.751], [0.475, 5.758, 18.632], [0.062, 8.107, 12.184], [5.025, 2.164, 14.667], [7.198, 9.383, 15.589], [5.287, 7.708, 16.162], [2.13, 4.53, 13.367], [1.561, 9.269, 15.543], [8.236, 6.028, 15.269], [0.106, 6.854, 16.353], [5.77, 6.064, 14.261], [9.872, 2.016, 14.2], [6.46, 3.947, 15.725], [5.456, 0.472, 16.32], [4.698, 3.721, 10.132], [4.559, 4.45, 17.493]]}, "run_times": ["melt and quench of 2 cells with the learned potential PET-MAD, 64 runs (160 atoms): 2,020 to 5,320 s each on 4 vCPUs (AMD EPYC, Intel Xeon).", "r²SCAN relaxation, 127 runs (160 atoms): 115 to 1,219 s each on 16 vCPUs (AMD EPYC, Intel Xeon).", "HSE06 single point, 4 runs (160 atoms): 393 to 486 s each on 16 vCPUs (AMD EPYC)."]}